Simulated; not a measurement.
{"property": "capture of carriers at a defect's level", "host": "monoclinic HfO₂", "formula": "HfO2", "space_group": "P2_1/c", "defect": "La on a site of Hf next to Sc on a site of Hf", "symbol": "La_Hf–Sc_Hf", "level": "(0/-1)", "series": ["Capture at the levels of La_Hf–Sc_Hf in monoclinic HfO₂", "Capture at the (0/-1) level of La_Hf in monoclinic HfO₂, alone and with a neighbouring defect", "Capture at the (0/-1) level of Sc_Hf in monoclinic HfO₂, alone and with a neighbouring defect"], "method": "Every value is calculated by DFT, and not measured, in our plane-wave PAW DFT code. Each is under its method's name: the screened hybrid HSE06; DD-r²SCAN, which is r²SCAN with a share of 1/ε∞ = 0.22 of unscreened exact exchange; the middle-range hybrid HISS; or plain r²SCAN, whose gap is too narrow. The cell has 144 sites, on r²SCAN's lattice, with one mean-value k-point and smooth cutoffs centred on 510 eV (HSE06 and HISS) and 540 eV (DD-r²SCAN and r²SCAN). Each charge's start came from a search of many sites, shapes and spins in r²SCAN and HSE06, on an earlier build. HSE06 relaxed those starts. To find two states that a downhill path joins, one charge's structure is then given the other charge and relaxed. Each method relaxed both states at those spins, and followed each along the line through the minima, with closed shells kept unpolarised. Lower electronic states were searched for at both minima's structures, and not at the other points. The points take a looser SCF tolerance than the default, which moved a test's energy by under 0.2 meV. Where the carrier leaves its orbital on the defect, the difference of the two curves is extended as a straight line. Levels have Kumagai and Oba's correction (Phys. Rev. B 89, 195205), and count from that method's own band edges. The ions beyond the cell are added, as a second vibration that a point charge displaces, to the relaxation energies, Huang–Rhys factors, light, barriers and cross-sections. Cross-sections follow Alkauskas, Yan and Van de Walle (Phys. Rev. B 90, 075202), on each method's anharmonic curves. All take HSE06's electron–phonon coupling with the bands within 26 meV of the edge, uncorrected for the cell's charge, and a point charge's Sommerfeld factor at HSE06's harmonic mean mass. That analysis is by our own code. There is no spin–orbit coupling, dispersion term, vibrational entropy or narrowing of the gap by vibrations.", "lab_check": {"result": "This kind missed most of the marks that were set before it was compared with measurements. Only its levels passed. The figures are HSE06's, mostly for Si, Ge and GaN, and no gate oxide or silicon nitride was checked.", "levels": "Passed in HSE06 and DD-r²SCAN, and missed in the other two. 55 of 57 were found, and missed by 0.13 eV on average (10% of the gap), and by up to 0.67. DD-r²SCAN's missed by 0.13, HISS's by 0.18 and r²SCAN's by 0.28. Differences within a host missed by 0.14 eV, which is 90% of their mean size, though those over 0.2 eV had the right sign in 93% of pairs. The only three in oxides (Ga₂O₃ and ZnO) were all about 0.4 eV too shallow (34 to 71% of their depth). HSE06's gaps of GaN and AlN are 8% too narrow, and the other hybrids' 5 to 16% too wide. Oxides' gaps may be further off.", "relaxation_energies": "Missed. 20 were too large by 0.17 eV on average (53% of the measured mean), as an offset and not a factor, and the other hybrids' were larger still. In GaN about 0.07 eV of that comes from how the measured ones are defined. Changes within a host were good to 28%, and those over 0.1 eV had the right sign in 96% of pairs. Ten phonon energies were 37% too low, largely as they leave out the ions beyond the cell.", "light": "Missed. All 16 energies were too low, by 0.45 eV on average (17%; DD-r²SCAN's missed by 12% and HISS's by 11%) and by up to 1.3 in ZnO, though changes over 0.2 eV within a host all had the right sign. Ten widths in GaN were within 11% on average, but their order was unreliable.", "cross_sections": "Missed badly. 30 of 44 got a value. The 16 that release under three times their relaxation energy were off by a median factor of 10, and by up to 10⁵. The other 14 were off by a median factor of about 6,000, and by up to 10¹⁰ or more, nearly all too low, as were all 7 at attractive centres.", "barriers": "Missed. The cross-sections' own had a value for only 11, which missed by 0.02 eV on average, or as much as their size. Of the 16 classical barriers on the curves, 8 were under 0.1 eV, and the rest were 0.12 to 2.3 eV. So a high barrier or a small cross-section here doesn't show that the real capture is slow."}, "known_error": "A random sample, of 69 levels of 25 defects, was repeated in HSE06 in a cell about twice as large, at one k-point. In gaps over 2 eV the levels moved by 0.3% of the gap on average, the relaxation energies by 1.5% of their mean and the barriers by 5% of theirs. In narrower gaps those were 1.3%, 7% and 27%, the last mostly in a few cases. Cross-sections typically moved under twofold, but at worst by over 10⁵ (in Ge). By the later, fuller set of those repeats, about one in nine distances between the minima, and one in seven Huang–Rhys factors, moved by 10% or more. Searching 26 crossings in all coordinates changed their barriers by about 20% of their mean, and lowered 5 by over 0.1 eV. In a small cell, VASP's HSE06 repeated 172 sums of the two relaxation energies to 0.3% of their mean in the wider gaps, and to 0.5% in the narrower. In one more it ended in another electronic state, and was 55% higher. A barrier that rests on an extended curve is rough. Searching 61 defects again, with three times the random moves, found a lower state at 7 of their 183 stable charges (4%).", "definitions": "Q is the mass-weighted distance along the straight line from the higher charge's minimum (x = 0) to the lower's (x = 1). A charge's relaxation energy is its energy at the other's structure above its own minimum. Its phonon energy is from the cell's curvature along Q about that minimum, and its Huang–Rhys factor counts the phonons in its relaxation. A barrier on the curves is the least classical energy at which the two states meet, with the carrier at its band's edge. Tunnelling or a crossing off the line can make a real activation energy far lower, and a repulsive centre's field adds to it. Marcus's is (released − λ)²/4λ, for the mean relaxation energy λ, where the two are within twofold. A capture is inverted if it releases more than the final charge's relaxation energy. Light's energies are vertical ones, between the level and that band's edge. They're given where they lie in the gap and both charges keep the carrier on the defect, and don't show that it glows. A width is at half height, for a Gaussian. It takes one vibration along the line for all those in the cell, and so is narrower than they would give wherever soft and stiff ones both take part. A cross-section is for direct capture by many phonons alone, into one final structure, and is the coefficient over √(3kT/m), with the density-of-states mass. It leaves out capture through excited or hydrogen-like states, other vibrations, Auger capture and light, so a real one can be far larger. The carrier is taken to be in its band, though many oxides trap holes by themselves. A host's atom between the sites, with an empty site beside it, has sometimes just swung aside by about 1 Å, with its bonds whole. A small v is a vacancy.", "notes_with_values_in_HSE06_unless_they_name_another_method": ["In this host HSE06 traps a hole with no defect, about 0.11 eV from its band's edge. So a defect binds one only by as much as its level is deeper than that.", "Some of these results are doubtful; see the notes after them."], "band_gap_eV": {"HSE06": 5.72, "DD-r²SCAN": 6.58, "HISS": 6.58, "r²SCAN": 4.59}, "level_above_valence_band_eV": {"HSE06": 1.38, "DD-r²SCAN": 1.67, "HISS": 1.98, "r²SCAN": 0.39}, "distance_between_the_minima_u½Å": {"HSE06": 3.72, "DD-r²SCAN": 3.72, "HISS": 3.77, "r²SCAN": 3.98}, "longest_move_of_an_atom_Å": {"HSE06": 0.46, "DD-r²SCAN": 0.45, "HISS": 0.46, "r²SCAN": 0.46}, "part_of_each_relaxation_energy_from_ions_beyond_the_cell_eV": 0.28, "states": [{"charge": 0, "net_spin_μB": 0, "structure_in_HSE06": "One O lies between the sites, with 1 O at 1.46 Å, 1 Sc at 2.07 Å, 2 Hf at 2.12 to 2.85 Å and 1 La at 2.72 Å. One La lies 0.33 Å from a 7-fold site of Hf, with 8 O at 2.21 to 3.17 Å. One Sc lies 0.40 Å from a 7-fold site of Hf, with 7 O at 1.98 to 2.67 Å. A 3-fold site of O is empty, 1.00 Å from the O, 1.75 Å from the La and 2.38 Å from the Sc.", "relaxation_energy_eV": {"HSE06": 2.12, "DD-r²SCAN": 2.25, "HISS": 2.77, "r²SCAN": 1.03}, "phonon_energy_meV": {"HSE06": 62, "DD-r²SCAN": 61, "HISS": 65, "r²SCAN": 53}, "Huang_Rhys_factor": {"HSE06": 33.0, "DD-r²SCAN": 36.0, "HISS": 42.0, "r²SCAN": 18.0}}, {"charge": -1, "net_spin_μB": 1, "structure_in_HSE06": "One La lies on a 7-fold site of Hf, with 7 O at 2.23 to 2.47 Å. One Sc lies on a 7-fold site of Hf, with 7 O at 2.02 to 2.62 Å. Those two atoms are 3.83 Å apart.", "relaxation_energy_eV": {"HSE06": 4.18, "DD-r²SCAN": 4.29, "HISS": 4.58, "r²SCAN": 3.83}, "phonon_energy_meV": {"HSE06": 39, "DD-r²SCAN": 39, "HISS": 40, "r²SCAN": 33}, "Huang_Rhys_factor": {"HSE06": 100.0, "DD-r²SCAN": 110.0, "HISS": 110.0, "r²SCAN": 110.0}}], "electron_capture": {"reaction": "La_Hf–Sc_Hf(0) + e⁻ → La_Hf–Sc_Hf(-1)", "centre": "neutral", "energy_released_eV": {"HSE06": 4.34, "DD-r²SCAN": 4.91, "HISS": 4.6, "r²SCAN": 4.2}, "barrier_rests_on_an_extended_curve_in": "DD-r²SCAN and r²SCAN", "barrier_on_the_curves_eV": {"HSE06": 0.0, "DD-r²SCAN": 0.03, "HISS": 0.0, "r²SCAN": 0.01}, "Marcus's_barrier_eV": {"HSE06": 0.11, "DD-r²SCAN": 0.2, "HISS": 0.06}, "emitted_light_eV": {"HSE06": 0.16, "DD-r²SCAN": 0.62, "r²SCAN": 0.37}, "no_cross_section": "No usable electron–phonon coupling was obtained."}, "hole_capture": {"reaction": "La_Hf–Sc_Hf(-1) + h⁺ → La_Hf–Sc_Hf(0)", "centre": "attractive", "energy_released_eV": {"HSE06": 1.38, "DD-r²SCAN": 1.67, "HISS": 1.98, "r²SCAN": 0.39}, "barrier_rests_on_an_extended_curve_in": "r²SCAN", "barrier_on_the_curves_eV": {"r²SCAN": "0.4 to 0.7, by where the extension begins"}, "Marcus's_barrier_eV": {"HSE06": 0.25, "DD-r²SCAN": 0.19, "HISS": 0.2}, "absorbed_light_that_frees_the_carrier_eV": {"HSE06": 5.56, "DD-r²SCAN": 5.96, "HISS": 6.56, "r²SCAN": 4.22}, "doubts_on_the_cross_section": "The coupling along the line is very weak, as it is where symmetry forbids it, so other vibrations, or a band just past the edge, may carry the capture. An attractive centre often captures much faster through its hydrogen-like states.", "direct_multiphonon_cross_section_at_300_K_cm²": {"HSE06": 1.7e-20, "DD-r²SCAN": 5.1e-19, "HISS": 1.6e-19}, "its_range_among_the_hybrids_in_decades": 1.5, "in_HSE06": {"coupling_eV_per_u½Å": 0.0002, "coupling_taken_at": "La_Hf–Sc_Hf(0)", "Sommerfeld_factor_at_300_K": 15.0, "coefficient_at_300_K_cm³_per_s": 1.1e-13, "cross_section_cm²": {"150 K": 1.6e-21, "450 K": 6.4e-20}, "its_activation_energy_near_300_K_eV": 0.09}}, "agreement_between_methods": {"the_level_lies": {"in the gap's lower half": "HSE06, DD-r²SCAN, HISS and r²SCAN"}, "the_lower_barrier_on_the_curves_is": {"the electron's": "HSE06, DD-r²SCAN and HISS"}, "the_electron's_capture_is": {"inverted": "HSE06, DD-r²SCAN, HISS and r²SCAN"}, "the_hole's_capture_is": {"not inverted": "HSE06, DD-r²SCAN, HISS and r²SCAN"}, "range_of_λ_among_the_hybrids_as_percent_of_its_mean": 16}, "atoms_in_HSE06": {"orbital_that_takes_the_carrier": "By Löwdin's projections at x = 0.5 and one k-point, which can make like atoms differ, it has 42% on O2 (mostly p) and 41% on O1 (mostly p), and 2% on the half of the atoms that is furthest from the defect.", "bonds_and_near_distances_that_change_most_Å_from_0_to_-1": ["O1–O2 1.458 → 2.108", "O1–La1 2.722 → 2.350", "O5–La1 3.174 → 3.405", "O1–Hf2 2.849 → 3.044", "Hf3–O2 2.329 → 2.153", "O4–Sc1 2.013 → 2.104"], "columns": "atom | place at x = 0, in Å from the defect's middle | move to x = 1, in Å | moments at x = 0 and 1, in μB | Bader charges likewise", "nearest_atoms": ["O1 | 0.77 0.08 0.56 | -0.39 0.17 -0.17 | 0.00 0.46 | -0.75 -1.07", "La1 | -1.64 1.17 -0.10 | -0.07 0.05 0.02 | 0.00 0.04 | 2.21 2.19", "Sc1 | 1.03 -1.53 -0.71 | 0.00 0.12 0.11 | 0.00 0.00 | 2.15 2.17", "O2 | 2.06 -0.03 1.23 | 0.19 -0.05 0.07 | 0.00 0.43 | -0.76 -1.12", "O3 | -0.81 -2.26 -0.72 | 0.03 -0.02 -0.01 | 0.00 0.00 | -1.37 -1.37", "O4 | 2.16 -2.86 -1.71 | -0.03 0.03 0.03 | 0.00 0.00 | -1.40 -1.41", "O5 | 0.11 -0.42 -2.22 | 0.07 -0.09 -0.10 | 0.00 0.00 | -1.38 -1.37", "Hf1 | 0.58 1.04 2.44 | 0.04 -0.07 -0.12 | 0.00 0.00 | 2.72 2.74", "O6 | 1.72 -2.67 0.96 | -0.02 -0.01 0.01 | 0.00 0.00 | -1.42 -1.41", "O7 | -0.65 3.03 -0.77 | -0.02 0.04 0.01 | 0.00 0.00 | -1.35 -1.35", "O8 | 2.60 -0.14 -1.47 | 0.01 0.01 0.01 | 0.00 0.00 | -1.42 -1.42", "O9 | -2.69 -0.25 -1.56 | 0.01 -0.01 -0.01 | 0.00 0.00 | -1.39 -1.40", "O10 | -1.08 2.01 2.03 | 0.01 0.00 0.02 | 0.00 0.01 | -1.35 -1.35", "O11 | -3.05 -0.31 1.21 | -0.03 -0.01 0.01 | 0.00 0.00 | -1.40 -1.40", "Hf2 | 3.21 1.41 -0.07 | -0.03 -0.04 0.04 | 0.00 0.00 | 2.76 2.77", "Hf3 | 2.80 -1.74 2.62 | 0.00 0.04 -0.02 | 0.00 0.01 | 2.75 2.76"]}, "curves_in_HSE06": {"columns": "x | Q in u½Å | the cell's energy in eV above its own minimum, of La_Hf–Sc_Hf(0) | of La_Hf–Sc_Hf(-1). Brackets mark a point that the curve leaves out, as one charge's electrons are changing their state there or before it, and a dash one that wasn't obtained.", "points": ["-0.50 | -1.85 | 2.660 | –", "-0.39 | -1.46 | 1.447 | –", "-0.28 | -1.03 | 0.630 | –", "-0.19 | -0.69 | 0.256 | (4.729)", "0.00 | 0.00 | 0.000 | 3.897", "0.25 | 0.93 | 0.290 | 1.986", "0.50 | 1.86 | 0.886 | 0.769", "0.75 | 2.79 | 1.463 | 0.170", "1.00 | 3.72 | (1.837) | 0.000", "1.22 | 4.54 | (2.028) | 0.109", "1.53 | 5.68 | (2.271) | 0.558", "1.87 | 6.95 | – | 1.363", "2.24 | 8.33 | – | 2.764"]}, "host_crystal": {"primitive_cell_Å": ["5.1136 0.0000 -0.0068", "0.0000 5.1816 0.0000", "-0.8647 0.0000 5.2237"], "supercell_matrix": [[-1, 2, -1], [1, 2, 1], [2, -1, -1]], "nearest_image_Å": 12.4, "means_over_directions_in_r²SCAN": {"optical_permittivity": 4.55, "static_permittivity": 17.6, "mean_longitudinal_optical_phonon_meV": 83}, "masses_of_one_band_and_valley_in_HSE06": {"electron": {"density_of_states": 1.6, "harmonic_mean": 1.3}, "hole": {"density_of_states": 3.1, "harmonic_mean": 2.7}}}, "notes_on_the_results": {"notes_with_values_in_HSE06_unless_they_name_another_method": ["This La_Hf–Sc_Hf(0) lies 0.03 eV above the lowest that was found at that charge. The level between the two charges' lowest states is at 1.40 eV from the valence band's edge.", "At the other charge's structure La_Hf–Sc_Hf(0) has a lower electronic state than the one whose values are given: by 0.58 eV in HSE06 (net spin 2 μB), 0.66 eV in DD-r²SCAN (net spin 0 μB), 0.63 eV in HISS (net spin 2 μB) and 0.40 eV in r²SCAN (net spin 2 μB).", "La_Hf–Sc_Hf(-1) is never the lowest charge (a negative U), by at least 0.05 eV: 0 and -2 are equal at 1.36 eV from the valence band's edge.", "When the lowest La_Hf–Sc_Hf(0) was given an electron, it relaxed to a state 0.44 eV above the lowest La_Hf–Sc_Hf(-1).", "In HSE06 the relaxation energy of La_Hf–Sc_Hf(0) is from a calculated point that the curves leave out, where the carrier has partly spread. The extended curve passes above it, at 2.42 eV, since the spreading lowers that point and the extension can overshoot.", "In r²SCAN the relaxation energy of La_Hf–Sc_Hf(0) is from a calculated point that the curves leave out, where the carrier has partly spread. The extended curve passes above it, at 4.20 eV, since the spreading lowers that point and the extension can overshoot.", "In r²SCAN the carrier changes its orbital on the defect between the minima. The curves keep to one orbital, so barriers beyond that change are less sure."]}, "run_times": ["HSE06 relaxation and search for lower electronic states in our DFT code, 4 runs (144 atoms): 30 to 54 s each on one H100.", "HSE06 in our DFT code: both charges' relaxations, the points of both curves, and the searches for lower electronic states (144 atoms): 247 s on one H100.", "HSE06 relaxation of the perfect supercell, and band edges in the primitive cell, in our DFT code (144 atoms): 19 s on one H200.", "HSE06 electron–phonon couplings with the band edges in our DFT code (144 atoms): 69 s on one H100.", "DD-r²SCAN in our DFT code: both charges' relaxations, the points of both curves, and the searches for lower electronic states (144 atoms): 382 s on one H100.", "DD-r²SCAN relaxation of the perfect supercell, and band edges in the primitive cell, in our DFT code (144 atoms): 17 s on one H200.", "HISS in our DFT code: both charges' relaxations, the points of both curves, and the searches for lower electronic states (144 atoms): 329 s on one H100.", "HISS relaxation of the perfect supercell, and band edges in the primitive cell, in our DFT code (144 atoms): 49 s on one H200.", "r²SCAN in our DFT code: both charges' relaxations, the points of both curves, and the searches for lower electronic states (144 atoms): 1,463 s on 32 vCPUs (AMD EPYC 9755).", "r²SCAN relaxation of the perfect supercell, and band edges in the primitive cell, in our DFT code (144 atoms): 20 s on 32 vCPUs (AMD EPYC)."]}